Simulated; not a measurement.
{"formula": "AgAs2", "space_group": "P2_1/c", "property": "spin–orbit splittings at the band edges", "method": {"name": "r²SCAN with spin–orbit coupling", "program": "dft", "known_error": "In our tests on 11 semiconductors with no atom heavier than tellurium, r²SCAN's split-off energies were typically 5% under the measured ones (in Carrier and Wei, arXiv:cond-mat/0403409), while its gaps are usually too narrow, and its spin splittings have had only one test against measurement (Sakano et al., arXiv:1205.3005)."}, "notes": ["The bands, and so the gap, were made self-consistent with spin–orbit coupling, with no atom moved.", "The crystal has an inversion, which with time reversal keeps every level twofold, so no band's spins are split.", "Coordinates of k are in the reciprocal axes of the conventional cell."], "values": {"r²SCAN_gap_without_the_coupling_eV": 0.56, "r²SCAN_gap_with_the_coupling_eV": 0.56, "valence_top_at": "zone-boundary point k = (0.5, 0, 0)", "conduction_bottom_at": "near k = (0.34, 0.42, 0.25)", "valence_spin_splitting_meV": 0, "valence_spin_splitting_coefficient_α_eV_Å": 0, "conduction_spin_splitting_meV": 0, "conduction_spin_splitting_coefficient_α_eV_Å": 0}, "structure": {"cell": {"a": 6.414, "b": 5.491, "c": 8.444, "beta": 112.67}, "sites": [["Ag", "4e", 0.152, 0.0236, 0.4173], ["As", "4e", 0.2544, 0.7284, 0.7], ["As", "4e", 0.4022, 0.1071, 0.0803]], "relaxed_in": "r²SCAN", "starting_structure": "a calculated one from the Alexandria database"}, "ground_state": {"method": "r²SCAN", "program": "dft", "energy_above_hull_meV_per_atom": 33, "magnetic_order": "none"}, "notes_on_the_results": {"notes": ["Without the coupling, neither edge is a threefold level that lies clear of the other bands, so no split-off energy is given.", "The remaining notes are on the crystal's structure and ground state.", "At its size, the gap in r²SCAN is typically 20 to 40% too narrow, by our tests, and can be under half the real one."]}, "run_times": {"this_property": ["r²SCAN+SOC single point with band energies (12 atoms, 60 k-points, with a search for the band edges over many further k-points): 23 s on 16 vCPUs (AMD EPYC)."]}}